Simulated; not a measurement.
{"formula": "C14H18N2O4S", "space_group": "P-1", "property": "Bader charges", "method": {"name": "r²SCAN+rVV10, with Bader's analysis of the density", "program": "our DFT code", "known_error": "In our tests on over 100 crystals, our DFT code's and VASP's mean charges of an element differed by 0.01 e in the median, and by about 0.3 e at most, in perchlorates, where our DFT code's match a calculation with all the electrons."}, "notes": ["Sites are numbered by element in the order of the structure's list, and are given only where an element's atoms differ by 0.05 e or more.", "A Bader charge is not an oxidation state: in a salt it's usually smaller, and in an alloy it also counts how the atoms share the space.", "Our own script averages the atoms' charges, and gives any maximum of the density on a bond between two like atoms of a non-metal or metalloid to those atoms.", "The remaining notes are on the crystal's structure and ground state.", "In a crystal of molecules, the gap in r²SCAN+rVV10 was typically 35 to 45% narrower than by G₀W₀ in our tests."], "values": {"mean_charges_e": {"C": 0.25, "H": 0.09, "O": -1.28, "N": -1.29, "S": 2.62}, "charges_of_unlike_sites_e": {"C1": 1.51, "C2": -0.24, "C3": -0.02, "C4": -0.04, "C5": -0.03, "C6": -0.21, "C7": 0.48, "C8": 0.6, "C9": -0.03, "C10": -0.03, "C11": 0.35, "C12": 0.32, "C13": 0.51, "C14": 0.34, "H1": 0.09, "H2": 0.09, "H3": 0.02, "H4": 0.09, "H5": 0.03, "H6": 0.05, "H7": 0.1, "H8": 0.13, "H9": 0.04, "H10": 0.05, "H11": 0.03, "H12": 0.47, "H13": 0.05, "H14": 0.08, "H15": 0.04, "H16": 0.08, "H17": 0.08, "H18": 0.05, "O1": -1.37, "O2": -1.24, "O3": -1.12, "O4": -1.39}, "mean_basin_volumes_Å3": {"C": 9.4, "H": 5.9, "O": 16.6, "N": 12.3, "S": 7.0}}, "structure": {"cell": {"a": 5.625, "b": 9.513, "c": 13.41, "alpha": 73.39, "beta": 84.37, "gamma": 81.15}, "sites": [["C", "2i", 0.0073, 0.2737, 0.201], ["C", "2i", 0.0504, 0.8375, 0.7011], ["C", "2i", 0.0876, 0.1587, 0.7798], ["C", "2i", 0.088, 0.7907, 0.0603], ["C", "2i", 0.0946, 0.2218, 0.8608], ["C", "2i", 0.1062, 0.9159, 0.2216], ["C", "2i", 0.2099, 0.3725, 0.4422], ["C", "2i", 0.238, 0.8232, 0.6285], ["C", "2i", 0.2804, 0.8651, 0.0629], ["C", "2i", 0.2907, 0.9279, 0.1438], ["C", "2i", 0.311, 0.3858, 0.0738], ["C", "2i", 0.3465, 0.5498, 0.66], ["C", "2i", 0.4102, 0.5396, 0.3106], ["C", "2i", 0.4452, 0.2772, 0.4761], ["H", "2i", 0.0823, 0.7414, -0.003], ["H", "2i", 0.0799, 0.367, 0.5086], ["H", "2i", 0.1358, 0.3318, 0.3846], ["H", "2i", 0.2285, 0.1672, 0.7179], ["H", "2i", 0.2472, 0.4978, 0.0794], ["H", "2i", 0.2429, 0.2817, 0.8623], ["H", "2i", 0.2239, 0.5382, 0.7286], ["H", "2i", 0.2729, 0.9248, 0.5709], ["H", "2i", 0.2333, 0.3749, 0.0054], ["H", "2i", 0.2727, 0.5106, 0.6017], ["H", "2i", 0.3394, 0.5048, 0.2492], ["H", "2i", 0.369, 0.2158, 0.2161], ["H", "2i", 0.4249, 0.8726, 0.0026], ["H", "2i", 0.4426, 0.9824, 0.1489], ["H", "2i", 0.4285, 0.6572, 0.2817], ["H", "2i", 0.4172, 0.1616, 0.5055], ["H", "2i", 0.5064, 0.3716, 0.0647], ["H", "2i", 0.4825, 0.6889, 0.4626], ["O", "2i", 0.0184, 0.8928, 0.4192], ["O", "2i", 0.1542, 0.6404, 0.8505], ["O", "2i", 0.2429, 0.524, 0.3983], ["O", "2i", 0.3756, 0.0095, 0.3282], ["N", "2i", 0.2412, 0.2769, 0.1678], ["N", "2i", 0.3773, 0.7049, 0.6126], ["S", "2i", 0.1238, 0.9901, 0.3276]], "relaxed_in": "r²SCAN+rVV10", "starting_structure": "a measured one from the Crystallography Open Database"}, "ground_state": {"method": "r²SCAN+rVV10", "program": "our DFT code", "energy_above_hull_meV_per_atom": 224, "magnetic_order": "none"}, "run_times": {"this_property": ["Our DFT code, r²SCAN+rVV10 single point with Bader charges (78 atoms, 72 k-points): 40 s on 16 vCPUs (AMD EPYC)."]}}